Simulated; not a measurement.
{"formula": "RaCu3O4", "space_group": "Cmmm", "property": "magnetic ground state among collinear orders", "method": {"name": "r²SCAN+U (U = 3 eV on Cu)", "program": "dft", "known_error": "It can choose the wrong order, or give one to a crystal that really has none, and on three antiferromagnets of divalent Cu in our tests, r²SCAN with a U made the strongest coupling 1.3 to 1.9 times the measured one."}, "notes": ["The moments are spins alone, and a site's is that within a sphere whose radius is about 0.4 of its atom's shortest bond.", "A label such as Cu1 counts that element's sites, in the structure's order.", "The values with spin–orbit coupling rest on a further run, with no atom moved and the spins started along c. All the others leave it out.", "Nearly all the compounds of Ra from which the hull is built are copies of like elements' compounds, so a missing competing phase is likelier than usual.", "In our tests on ten oxides and oxychlorides of divalent Cu, the gap in r²SCAN with a U missed measured ones by 0.4 eV on average, and was from 1.0 too narrow to 0.4 too wide."], "caution": "Some of these results are doubtful; see the notes after them.", "values": {"magnetic_order": "antiferromagnetic", "kind_of_order_is_decided_in_this_method": true, "net_moment_μB_per_formula_unit": 0.0, "site_moments_μB": {"Cu1": [0.56, -0.56], "Cu2": [0.62, -0.62], "O": [0.1, -0.1]}, "with_spin_orbit": {"sizes_of_spin_moments_μB": {"Cu": 0.6}}, "without_it_on_the_same_k_points": {"sizes_of_spin_moments_μB": {"Cu": 0.6}}, "list_of_orders": [{"order": "the ground state's order (spins opposed in all of the Cu2–Cu2 pairs at 2.77 Å, none of the Cu1–Cu2 pairs at 2.79 Å, all at 3.89 Å and all of the Cu1–Cu1 pairs at 4.14 Å)", "energy_meV_per_magnetic_atom": -1.8}, {"order": "spins opposed in all of the Cu2–Cu2 pairs at 2.77 Å, none of the Cu1–Cu2 pairs at 2.79 Å, all at 3.89 Å and none of the Cu1–Cu1 pairs at 4.14 Å", "energy_meV_per_magnetic_atom": -1.0}, {"order": "spins opposed in none of the Cu2–Cu2 pairs at 2.77 Å, all of the Cu1–Cu2 pairs at 2.79 Å, all at 3.89 Å and all of the Cu1–Cu1 pairs at 4.14 Å", "energy_meV_per_magnetic_atom": -0.8}, {"order": "spins opposed in none of the Cu2–Cu2 pairs at 2.77 Å, all of the Cu1–Cu2 pairs at 2.79 Å, all at 3.89 Å and none of the Cu1–Cu1 pairs at 4.14 Å", "energy_meV_per_magnetic_atom": 0}]}, "structure": {"cell": {"a": 5.548, "b": 11.024, "c": 4.141}, "sites": [["Ra", "2a", 0, 0, 0], ["Cu", "2c", 0.5, 0, 0.5], ["Cu", "4j", 0, 0.2474, 0.5], ["O", "8q", 0.241, 0.3718, 0.5]], "relaxed_in": "r²SCAN+U (U = 3 eV on Cu)", "starting_structure": "a guess, made by putting other elements into another crystal's structure, with its cell estimated from like compounds, by learned potentials and a fit to DFT's volumes"}, "ground_state": {"method": "r²SCAN+U", "program": "dft", "energy_above_hull_meV_per_atom": 0}, "notes_on_the_results": {"notes": ["By their coarse meshes of k-points, the list's energies can be several meV off.", "Spins are opposed in all of the Cu2–Cu2 pairs at 2.77 Å and in none of the Cu1–Cu2 pairs at 2.78 Å. The pairs that O bridges at over 140° are Cu–O–Cu at 3.89 Å (176°), all opposed.", "This is the lowest state found from 14 collinear starts. The list's distances and energies, per Cu, are from rougher runs with fewer k-points, on the structure relaxed from parallel spins. With the two compared states relaxed and with the full k-points, this state lies 1.6 meV per Cu below the state that parallel spins led to. Some spins of a parallel start turned over by themselves, so there is no relaxed parallel state to compare with. The list leaves out further states, from +57 up.", "The electrons with a U may settle in several states, and this is the lowest that a search found in this cell."]}}